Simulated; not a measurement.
{"formula": "Co1.5Ir0.5Al9", "space_group": "P2_1/c", "property": "random alloy", "of": {"alloy": "(Co1-xIrx)2Al9", "x": 0.25}, "method": {"name": "r²SCAN on a special quasirandom cell of 88 atoms, at 0 K and without the entropy of mixing", "program": "The DFT code, and icet 4.0 for the arrangement", "known_error": "We have no test on such alloys, and in our tests on eight alloys of two metals, the mixing energy missed the measured or fitted one by 17 meV per atom on average, and by 48 in Cu–Au."}, "notes": ["In our tests two codes' mixing energies differed by up to 1.3 meV per atom, which here would be 0.04 eV in the interaction parameter.", "Neither end member was found to have moments, and the cell was calculated without spin.", "The cell holds only 4 Ir atoms, so it is a rough stand-in for a random alloy.", "The distances are means over each shared site's 9 nearest atoms.", "The formation energy is relative to ferromagnetic fcc Co (lower in r²SCAN than its usual form), fcc Ir and fcc Al.", "r²SCAN puts the magnetic metals Cr, Fe and Co too low in energy beside many of their compounds, so one that has been made can seem unstable, most of all where that element is among its competing phases. In our tests, the formation energies of CoSb, Co₂P, Zr₂Co, HfCo₂, FeGe, FeSi and Cr₃Si lay about 0.1 to 0.2 eV per atom above measured ones, but those of Pt's alloys with Cr or Fe (CrPt₃, FePt, FePt₃ and Fe₃Pt) lay about as far below."], "structure": {"cell": {"a": 6.2, "b": 6.288, "c": 8.532, "beta": 95.09}, "sites": [[{"Co": 0.75, "Ir": 0.25}, "4e", 0.2637, 0.1191, 0.8327], ["Al", "2a", 0, 0, 0], ["Al", "4e", 0.0903, 0.7113, 0.229], ["Al", "4e", 0.2155, 0.112, 0.5422], ["Al", "4e", 0.3901, 0.6922, 0.4972], ["Al", "4e", 0.4055, 0.0322, 0.268]], "relaxed_in": "r²SCAN", "starting_structure": "one between the relaxed Co2Al9 and Ir2Al9, both begun in the structure of Co2Al9, which is a calculated one from the Materials Project"}, "values": {"mixing_energy_meV_per_atom": 3.7, "interaction_parameter_eV_per_shared_site": 0.108, "formation_energy_eV_per_atom": -0.346, "density_g_per_cm3": 4.28, "volume_Å3_per_atom": 15.06, "volume_above_vegards_law_percent": 0.1, "mean_nearest_neighbour_distances_Å": {"Co–Al": 2.45, "Ir–Al": 2.53}}, "ground_state": {"method": "r²SCAN", "program": "dft", "energy_above_hull_meV_per_atom": 4}, "notes_on_the_results": {"notes": ["The mixing energy takes the end members on the cell's own k-points, and would be 3.7 meV per atom with them on their usual meshes. In our tests on small cells of metals, the k-points left errors of up to 4 meV per atom in the mixing energy.", "The structure is the supercell's average, in Co2Al9's symmetry, and the atoms lie up to 0.13 Å from its sites. A learned potential took the relaxation's first steps, and DFT finished it."]}, "run_times": {"this_property": ["r²SCAN single point, 10 runs (22 atoms): from 10 s (120 k-points, light settings) to 53 s (120 k-points, spin-polarised, light settings) on 4 vCPUs, summing to 5.5 min.", "r²SCAN single point, 2 runs (44 atoms, 60 k-points, spin-polarised, light settings): 15 to 49 s each on 16 vCPUs.", "r²SCAN relaxation (22 atoms, 120 k-points, 6 steps): 3 s on one H100 GPU.", "r²SCAN single point with band energies (22 atoms, 150 k-points, bands at 220 k-points): 12 s on 16 vCPUs (AMD EPYC).", "The learned potential PET-MAD, first guess at the structure, which DFT may not use (22 atoms): 24 s on 4 vCPUs (AMD EPYC).", "r²SCAN single point (22 atoms, 30 k-points, spin-polarised): 14 s on 4 vCPUs (AMD EPYC).", "r²SCAN single point, 6 runs: from 7 s (22 atoms, 96 k-points, light settings) to 2.3 min (88 atoms, 80 k-points) on 16 vCPUs (AMD EPYC), summing to 3.5 min.", "r²SCAN relaxation, 2 runs (6 steps): 14 s (22 atoms, 120 k-points) and 2.5 min (88 atoms, 36 k-points) on 16 vCPUs (AMD EPYC).", "r²SCAN single point with band energies (22 atoms, 120 k-points, bands at 176 k-points): 20 s on 16 vCPUs (AMD EPYC).", "The learned potential PET-MAD, relaxations of the shaken end members, with the choice of their supercell (88 atoms): 2.3 min on 4 vCPUs (AMD EPYC).", "icet and the learned potential PET-MAD, search for a special quasirandom structure, and its relaxation to start DFT from (88 atoms): 91 s on 4 vCPUs (AMD EPYC).", "Together these used 2.8 vCPU-hours and 3 s of an H100.", "Its runs, timed or not, include those on its pure end members."]}}